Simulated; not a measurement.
{"formula": "Zr3Fe8Sn", "space_group": "R3m", "property": "orbital make-up of the electronic states", "method": {"name": "r²SCAN, with Löwdin's projections of the states", "program": "our DFT code", "known_error": "In our tests on 61 crystals, our DFT code and VASP agreed within 0.05 eV on a centre and 1 point on a share nine times in ten, but another choice of orbitals often changes a share by 10 to 60% of itself, and typically moves a centre by 0.1 eV, or by 0.3 for an early metal's d and 0.7 for a metal's p."}, "notes": ["Our DFT code projects the states on free atoms' orbitals, made orthogonal by Löwdin's method, and our own script averages over energy, so counts and shares are approximate.", "A shell's centre is the mean energy of the middle 80% of its filled states, over all its element's atoms, and its marks are the means around their 10% and 90% points. Its count includes its share of the bonds, so a formally empty shell has one too.", "Energies are from the Fermi level, and states are counted down to −12 eV, or −17 for Zr 4d, Sn 5s and Sn 5p. A shell may have gaps between its marks, so its centre is a mean and needn't be a level. Weight in a distant band can pull a mark far out, and the centre too.", "Densities of states are of both spins, and are converged to about 5%, except beside narrow peaks and in dips. Those at the Fermi level are averaged over about 0.1 eV, so beside a steep edge they take in its tail.", "The rest of the states lies in shells that aren't named, such as most elements' outer s, or in no orbital, as between the atoms. Most metals' empty p shells aren't projected on, so their neighbours' counts and shares take in part of that weight.", "These states are calculated without spin–orbit coupling, which would split Sn 5p.", "The remaining notes are on the crystal's structure and ground state.", "r²SCAN puts the magnetic metals Cr, Fe and Co too low in energy beside many of their compounds, so one that has been made can seem unstable, most of all where that element is among its competing phases.", "r²SCAN can give a metal moments that are too large, or that the real one lacks, and can choose the wrong order."], "values": {"filled_shells": {"Zr 4d": {"electrons_per_atom": 3.2, "centre_eV": -2.27, "lower_mark_eV": -4.6, "upper_mark_eV": -0.6}, "Fe 3d": {"electrons_per_atom": 6.8, "centre_eV": -2.43, "lower_mark_eV": -4.1, "upper_mark_eV": -0.8}, "Sn 5s": {"electrons_per_atom": 1.4, "centre_eV": -8.31, "lower_mark_eV": -9.5, "upper_mark_eV": -3.4}, "Sn 5p": {"electrons_per_atom": 3.2, "centre_eV": -3.62, "lower_mark_eV": -6.0, "upper_mark_eV": -0.7}}, "states_at_the_fermi_level_per_eV_per_atom": 0.37, "mean_states_per_eV_per_atom_in_ranges_from_the_fermi_level": {"−1.5 to 0 eV": 1.19, "−0.3 to 0 eV": 0.69, "0 to 0.3 eV": 0.43, "0 to 1.5 eV": 0.75}, "shares_at_the_fermi_level_percent": {"Fe 3d": 57, "Zr 4d": 20, "Sn 5p": 5, "the rest": 18}, "states_at_the_fermi_level_per_eV_per_atom_of_its_element": {"Zr 4d": 0.29, "Fe 3d": 0.31, "Sn 5s": 0.017, "Sn 5p": 0.23}}, "structure": {"cell": {"a": 5.005, "c": 24.569}, "sites": [["Zr", "3a", 0, 0, 0], ["Zr", "3a", 0, 0, 0.1263], ["Zr", "3a", 0, 0, 0.503], ["Fe", "3a", 0, 0, 0.3137], ["Fe", "3a", 0, 0, 0.8135], ["Fe", "9b", 0.1663, 0.8337, 0.3974], ["Fe", "9b", 0.1675, 0.8325, 0.8963], ["Sn", "3a", 0, 0, 0.6269]], "relaxed_in": "r²SCAN", "starting_structure": "a calculated one from the Alexandria database"}, "ground_state": {"method": "r²SCAN", "program": "our DFT code", "energy_above_hull_meV_per_atom": 36, "magnetic_order": "ferrimagnetic"}, "notes_on_the_results": {"notes": ["Within 1.5 eV of the Fermi level the density of states, per eV and atom and averaged over about 0.1 eV, is highest (1.70) at −1.15 eV. Within 1.5 eV of the Fermi level it is lowest (0.34) at +0.05 eV."]}, "run_times": {"this_property": ["Our DFT code, r²SCAN single point with density of states (12 atoms, 8×8×8 k-mesh, 15×15×15 k-mesh for the density of states, spin-polarised): 2.6 min on 16 vCPUs (AMD EPYC)."]}}